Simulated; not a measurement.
{"formula": "La2Co2P2N", "space_group": "C2/m", "property": "magnetic moments under pressure", "method": {"name": "r²SCAN, from cells of slightly less and more volume with the shape and atoms relaxed, at 0 K", "program": "dft", "known_error": "In our tests of r²SCAN on three strongly magnetic metals, the net moment's fall with pressure was within 12% of the measured one in two of them, but three times too small in YFe₂, and in 29 crystals whose d ln m/d ln V was 1 or more, another meta-GGA found no magnetic order in half, and typically differed by a factor of two in the rest."}, "notes": ["The remaining notes are on the crystal's structure and ground state.", "A non-collinear magnetic order, of which none was calculated, may be lower.", "r²SCAN can give a metal moments that are too large, or that the real one lacks, and can choose the wrong order.", "r²SCAN puts the magnetic metals Cr, Fe and Co too low in energy beside many of their compounds, so this crystal's energy above the hull may be too high."], "caution": "The crystal's structure or ground state is in some doubt; see the notes after the results.", "structure": {"cell": {"a": 11.051, "b": 3.801, "c": 6.834, "beta": 124.49}, "sites": [["La", "4i", 0.4485, 0, 0.707], ["Co", "4i", 0.1945, 0, 0.0775], ["P", "4i", 0.1905, 0, 0.7419], ["N", "2a", 0, 0, 0]], "relaxed_in": "r²SCAN", "starting_structure": "a calculated one from the Alexandria database"}, "values": {"log_moment_slope_with_log_volume": 3.94, "hydrostatic_bulk_modulus_GPa": 106}, "ground_state": {"method": "r²SCAN", "program": "dft", "energy_above_hull_meV_per_atom": 154, "magnetic_order": "ferromagnetic", "kind_of_order_is_decided_in_this_method": false}, "notes_on_the_results": {"notes": ["With 2% less and more volume (steps of 0.02 in ln V), and the shape and atoms relaxed, in the same magnetic order, the pressure changes by +2.27 and −1.96 GPa, which is a bulk modulus of 106 GPa. Each 1% of volume changes a by 0.30%, b by 0.24% and c by 0.36%, and the angles too.", "The integral of the spin density's size, which is 0.44 μB per atom, changes by −6.28% when squeezed and by +9.47% when stretched, so d ln m/d ln V is 3.94. The net moment changes by −0.169 and +0.278 μB per formula unit.", "The remaining notes are on the crystal's structure and ground state.", "The magnetic order is undecided, since the lowest states are too close to rank with confidence."]}, "run_times": {"this_property": ["r²SCAN relaxation in a fixed cell, 7 runs (7 atoms, 882 k-points, spin-polarised): from 40 s (3 steps) to 66 s (4 steps) on 16 vCPUs (Intel Xeon), summing to 6.5 min."]}}